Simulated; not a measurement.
{"formula": "CuF2", "space_group": "P2_1/c", "property": "relaxed structure and ground state", "method": {"name": "r²SCAN-L", "program": "VASP 6.6.1", "in_general": "The crystal is relaxed with density functional theory in VASP, a plane-wave PAW code, using r²SCAN-L, a meta-GGA functional that takes the density's Laplacian in place of the orbitals' kinetic energy, with spin. DFT starts from a learned potential's guess (PET-MAD or PET-OMat) where that lies near the starting structure, and from the starting structure too where the guess goes far. A few collinear magnetic orders are tried wherever a moment survives, and the relaxation keeps the starting symmetry unless such an order lowers it. All this is at 0 K, for perfectly ordered crystals, without zero-point energy, spin–orbit coupling, a Hubbard U or long-range dispersion forces. VASP gives the energies, forces and stresses, and our own optimiser moves the atoms and the cell, with the stress corrected for the finite cutoff. With moments it converges badly in VASP at these settings. In our tests on 16 small magnets a tenth of its runs failed, and only four crystals had a result after four or more hours on 16 CPUs. Four elements that it doesn't take here converged in it to energies that seem too low by over 0.1 eV per atom, and a compound could do the same.", "caveats": ["In our tests this functional took one or more elements, which it isn't run on, to energies that seem too low by over 0.1 eV per atom. A compound could do the same."]}, "caution": "Some of these results are doubtful; see the notes after them.", "structure": {"cell": {"a": 3.399, "b": 4.52, "c": 5.322, "beta": 120.76}, "sites": [["Cu", "2a", 0, 0, 0], ["F", "4e", 0.2473, 0.1993, 0.7921]], "relaxed_in": "r²SCAN-L", "starting_structure": "a measured one from the Crystallography Open Database", "before_relaxation": {"space_group": "P2_1/c", "cell": {"a": 3.309, "b": 4.569, "c": 5.362, "beta": 121.11}, "sites": [["Cu", "2a", 0, 0, 0], ["F", "4e", 0.2558, 0.2032, 0.7951]]}}, "values": {"volume_Å3_per_atom": 11.71, "density_g_per_cm3": 4.8, "formation_energy_eV_per_atom": -1.701, "band_gap_eV": 0.93, "least_direct_gap_eV": 1.11, "magnetic_order": "antiferromagnetic", "net_spin_moment_μB_per_formula_unit": 0.0, "largest_atomic_spin_moment_μB": 0.69}, "measured": ["Measured at an unlisted temperature: a = 3.309 Å, b = 4.569 Å, c = 5.362 Å and β = 121.11° (Fischer et al., Journal of Physics and Chemistry of Solids 35, 1683, 1974; COD 1533167). The relaxed volume is 1.2% larger. In the measured cell, the relaxed fractional coordinates put every atom within 0.03 Å of its measured place."], "notes_on_the_results": {"notes": ["Relaxed CuF₂: space group P2_1/c, 6 atoms in the primitive cell, 11.71 Å³ per atom, 4.80 g/cm³", "Neighbours: Cu has 6 F (2 at 1.91, 2 at 1.92 and 2 at 2.38 Å) [CuF₆ octahedron, uneven bonds, angles 76 to 104°]. F has 3 Cu (1 at 1.91, 1 at 1.92 and 1 at 2.38 Å, the nearest two 132° apart). The shortest Cu–Cu distance is 3.40 Å.", "The strongest bonds, judged by their lengths, form a three-dimensional network, which would be layers without the Cu–F bonds of 2.38 Å or more.", "Formation energy: −1.701 eV per atom, from fcc Cu (space group Fm-3m) and F₂ molecules.", "Magnetism: antiferromagnetic, with no net moment. Spins are parallel out to 3.40 Å, and opposed in all of the Cu–Cu pairs at 3.49 Å and in all at 3.81 Å. The spins form alternating (001) layers, 2.3 Å apart. The moments within atomic spheres, whose radii are about 0.4 of each atom's shortest bond and so grow with it, are Cu ±0.69 μB.", "No state is clearly lower than this one, of those found from 12 collinear starts. On the structure relaxed from parallel spins, rougher runs with fewer k-points give the states these energies in meV per Cu, by the share of Cu–Cu pairs that are opposed: half at 3.37 Å, all at 3.48 Å and half at 4.65 Å, −26; this order (none at 3.37 Å, all at 3.48 Å and none at 4.65 Å), −23; none at 3.37 Å, half at 3.48 Å and all at 4.65 Å, −21; none at 3.37 Å, half at 3.48 Å and none at 4.65 Å, −18.2; all at 3.37 Å, all at 3.48 Å and all at 4.65 Å, −18.1; parallel, 0. With each relaxed and with the full k-points, this state lies 27 meV per Cu below parallel spins. The list leaves out further states, from −14.9 up.", "By our own fit to the orders' energies, the couplings compete. So a non-collinear order, which this search leaves out, is likely to be lower.", "Band gap (r²SCAN-L): 0.93 eV, indirect, from Γ to the zone-boundary point k = (0.5, 0, −0.5). The least direct gap is 1.11 eV, at a point near k = (0.32, 0.25, −0.54). Here k is in the reciprocal axes of the conventional cell."]}, "run_times": {"this_calculation": ["VASP, r²SCAN-L single point, 15 runs (light settings): from 53 s (6 atoms, 126 k-points) to 3.9 min (12 atoms, 72 k-points, spin-polarised) on 4 vCPUs, summing to 31 min.", "VASP, r²SCAN-L single point, 4 runs (spin-polarised): from 1.8 min (12 atoms, 63 k-points, light settings) to 3.3 min (24 atoms, 36 k-points, light settings) on 16 vCPUs, summing to 10 min.", "The learned potential PET-OMat, finite-difference Hessian to precondition DFT's relaxation, 6 runs: from 9 s to 14 s (both of those: 24 atoms) on 4 vCPUs (AMD EPYC), summing to 69 s.", "VASP, r²SCAN-L relaxation, 4 runs (6 atoms, spin-polarised): from 7.9 min (320 k-points, 3 steps) to 22 min (126 k-points, 5 steps) on 16 vCPUs, summing to 59 min.", "VASP, r²SCAN-L relaxation, 2 runs (24 atoms, spin-polarised): 25 min (80 k-points, 3 steps) and 36 min (40 k-points, 4 steps) on 32 vCPUs.", "VASP, r²SCAN-L single point with band energies (6 atoms, 320 k-points, bands at 948 k-points, spin-polarised): 8.8 min on 16 vCPUs (AMD EPYC).", "Together these used 56 vCPU-hours."]}}